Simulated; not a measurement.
{"formula": "Ni19Ge12", "space_group": "C2", "property": "Bader charges", "method": {"name": "r²SCAN, with Bader's analysis of the density", "program": "our DFT code", "known_error": "In our tests on over 100 crystals, our DFT code's and VASP's mean charges of an element differed by 0.01 e in the median, and by about 0.3 e at most, in perchlorates, where our DFT code's match a calculation with all the electrons."}, "notes": ["Sites are numbered by element in the order of the structure's list, and are given only where an element's atoms differ by 0.05 e or more.", "A Bader charge is not an oxidation state: in a salt it's usually smaller, and in an alloy it also counts how the atoms share the space.", "Our own script averages the atoms' charges, and gives any maximum of the density on a bond between two like atoms of a non-metal or metalloid to those atoms.", "Electrons between the atoms, as in an electride, count as an atom's unless the density has a maximum there."], "structure": {"cell": {"a": 11.53, "b": 6.644, "c": 9.98, "beta": 90.02}, "sites": [["Ni", "2a", 0, 0, 0], ["Ni", "4c", -0.0007, 0.3291, 0.2417], ["Ni", "4c", 0.0046, 0.67, 0.626], ["Ni", "4c", 0.0126, 0.6636, 0.8773], ["Ni", "4c", 0.1591, 0.1526, 0.6257], ["Ni", "4c", 0.1602, 0.161, 0.374], ["Ni", "4c", 0.1658, 0.8267, 0.2478], ["Ni", "4c", 0.1702, 0.4976, 0.4995], ["Ni", "4c", 0.172, 0.1479, 0.8768], ["Ni", "4c", 0.1778, 0.1732, 0.1238], ["Ge", "2a", 0, 0.35, 0], ["Ge", "2b", 0, 0.3075, 0.5], ["Ge", "4c", 0.0154, 0.9795, 0.7524], ["Ge", "4c", 0.1492, 0.8449, 0.4979], ["Ge", "4c", 0.1683, 0.5241, 0.7478], ["Ge", "4c", 0.1754, 0.8233, 0.0041], ["Ge", "4c", 0.1817, 0.4791, 0.2518]], "relaxed_in": "r²SCAN", "starting_structure": "a calculated one from the Materials Project"}, "values": {"mean_charges_e": {"Ni": -0.11, "Ge": 0.18}, "charges_of_unlike_sites_e": {"Ni1": -0.14, "Ni2": -0.17, "Ni3": -0.08, "Ni4": -0.07, "Ni5": -0.07, "Ni6": -0.06, "Ni7": -0.19, "Ni8": -0.19, "Ni9": -0.07, "Ni10": -0.09}, "mean_basin_volumes_Å3": {"Ni": 11.2, "Ge": 14.2}}, "ground_state": {"method": "r²SCAN", "program": "our DFT code", "energy_above_hull_meV_per_atom": 1, "magnetic_order": "none"}, "run_times": {"this_property": ["Our DFT code, r²SCAN single point with Bader charges (31 atoms, 288 k-points): 4.2 min on 16 vCPUs (Intel Xeon)."]}}